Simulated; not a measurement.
{"property": "adsorption energy", "adsorbate": "AlMe2Cl", "adsorbate_name": "chlorodimethylaluminium", "adsorbate_formula": "C2H6AlCl", "surface": "bare Pd(111)", "series": ["Adsorption of the methylaluminium chlorides on bare Pd(111), changing the number of Cl", "Adsorption of compounds of Al on bare Pd(111), changing the ligands", "Adsorption of AlMe2Cl on the close-packed faces of bare metals, changing the metal"], "definition": "The energy of the slab with one adsorbate, less those of the relaxed clean slab and the free adsorbate, so that a negative one means binding. It has no zero-point, thermal or spin–orbit term.", "method": "Plane-wave PAW DFT, with a dipole correction and Gaussian smearing of 0.2 eV, extrapolated to none. r²SCAN+rVV10 relaxed the slabs at a cutoff of 570 eV with a shifted 2×2 mesh, and their energies are single points with a shifted 3×3 mesh. rev-vdW-DF2 and vdW-DF2 each relaxed the lowest structure and its references again, with no search of its own (so a looser form may be lower in it) and with the slab scaled to its own lattice, at 510 eV (570 for vdW-DF2). The free adsorbate is in a box, at Γ with 0.01 eV of smearing, relaxed from a conformer that the learned potential OrbMol chose. The DFT code's cutoffs are the middle of a smooth edge, and its single points have its search for lower electronic states. The slab's runs have no spin, though r²SCAN+rVV10 would lower the clean one's free energy at this smearing by 0.43 eV by making it magnetic, which is probably an artefact.", "slab": "The slab was cut from the bulk crystal, with 4 atomic layers. The lowest 2 are held at the bulk's places. Its cell has 64 Pd, and one adsorbate on one side, which is 0.95 per nm².", "search": "The learned potential PET-MAD with D3 and another learned potential proposed poses from 240 starts and 48 further moves. DFT took a few steps in 10 trials, and went on to relax 5. The search was for the whole molecule, and didn't look for its reactions, whose products may lie much lower. Starts were put in contact, so a barrier may lie between the gas and a structure here.", "known_errors": "Against 16 measured energies of NH₃ and small organic molecules on Cu, Ag, Au and Pt, r²SCAN+rVV10 failed our check. It missed them by 0.22 eV on average (31% of their mean), always binding too strongly, and changes between like cases by 0.22 eV (42%). The other methods' errors in the energies were 11% in rev-vdW-DF2, 34% in vdW-DF2 and 55% in RPBE (4 cases). None of those adsorbates had Al or Cl. Against the RPA on its own structures, on Cu, Ru, Mo and TiN, r²SCAN+rVV10 bound molecules more strongly by 0.42 eV on average (44%, in 38 cases), and atoms and radicals by 0.45 eV (12%, in 17). rev-vdW-DF2 did so by 21% and 13%. In 70 random cases, two searches that were at least as thorough as this one differed by over 0.05 eV in five (by up to 1.2 eV, or about 50%), and in a sixth only one of them found a minimum with the molecule whole. So a lower structure is missed in a few per cent or more. In 25 cases, 1.3 to 2 times the area moved the energy by 0.02 eV on average (1%), and 0.19 at most. On ten metallic faces two more held layers moved CO's and O's energies by 0.06 eV on average (2%), and by 0.13 at most.", "notes": ["The energies count from a single molecule, but its vapour can be largely dimers or larger clusters, from which it would bind less strongly."], "doubts": ["Some of these results are doubtful; see the notes after them."], "adsorption_energy_eV": {"r²SCAN+rVV10": -2.26, "rev-vdW-DF2": -1.9, "vdW-DF2": null}, "why_null": {"vdW-DF2": "It didn't keep this form in that functional. It is split into CH3AlCl (bonded to the surface's Pd) and CH3 (bonded to the surface's Pd). Within the adsorbate 1 Al–C bond opened."}, "agreement": "The 2 functionals agree on the sign. They span 0.36 eV, or 16% of r²SCAN+rVV10's value.", "the_same_from_half_of_[AlMe2Cl]2_eV": {"r²SCAN+rVV10": -1.54, "rev-vdW-DF2": -1.25, "vdW-DF2": null}, "in_r²SCAN+rVV10": {"geometry": {"about": "A bond here is a distance within 0.4 Å of the sum of two covalent radii, or 0.3 Å with H.", "binding": "Its Al is bonded to 3 Pd of the surface; 1 of its C is bonded to 1 Pd of the surface; its Cl is bonded to 1 Pd of the surface.", "bonds_to_the_surface": {"adsorbate Al (which had bonds to 2 C and 1 Cl) to surface Pd": {"ang": [2.42, 2.49, 2.73], "bond_index_ICOBI": [0.41, 0.3, 0.2]}, "adsorbate C (which had bonds to 1 Al and 3 H) to surface Pd": {"ang": [2.12], "bond_index_ICOBI": [0.49]}, "adsorbate Cl (which had bonds to 1 Al) to surface Pd": {"ang": [2.49], "bond_index_ICOBI": [0.18]}}, "height_of_its_lowest_Al_over_the_outermost_Pd_ang": 2.0, "its_most_changed_bonds_free_and_adsorbed_ang": {"Al–C": [[1.937, 2.316], [1.937, 1.95]], "Al–Cl": [[2.112, 2.241]], "C–H": [[1.093, 1.105], [1.091, 1.094], [1.094, 1.097], [1.094, 1.093]]}, "angles_free_and_adsorbed_deg": {"at its bonded Al": [[116.4, 116.5, 127.1], [100.3, 102.0, 110.8]]}, "largest_move_in_the_slab_but_for_H_ang": {"Pd": 0.2}, "shortest_distance_to_its_periodic_images_ang": 6.01}, "parts_of_the_energy_eV": {"straining_the_slab": 0.1, "straining_the_adsorbate": 2.36, "between_its_periodic_images_without_the_slab": -0.01, "joining_the_two_in_those_shapes": -4.71}, "rVV10's_term_within_the_whole_eV": -0.55, "bader_charges_e": {"net_on_the_adsorbate's_atoms": 0.6, "at_its_closest_bonds_before_and_after": {"adsorbate C (which had bonds to 1 Al and 3 H)": [-0.77, -0.35], "adsorbate Cl (which had bonds to 1 Al)": [-0.85, -0.71], "adsorbate Al (which had bonds to 2 C and 1 Cl)": [2.36, 2.31], "surface Pd": [-0.03, -0.42]}}, "dipole_of_the_free_adsorbate_debye": 2.09, "work_function_clean_and_covered_eV": [5.33, 5.04], "d_band_centre_of_the_clean_site_from_the_fermi_level_eV": {"Pd": -1.82}, "other_relaxed_structures": [{"binding": "Its Al is bonded to 3 Pd of the surface; 2 of its C are each bonded to 1 Pd of the surface.", "closest_bonds": ["adsorbate Al (which had bonds to 2 C and 1 Cl) to surface Pd, 2.40 Å", "adsorbate Al (which had bonds to 2 C and 1 Cl) to surface Pd, 2.44 Å"], "energy_from_the_same_zero_eV": -2.15}], "structure": {"about": "In Å, from the slab's nearest atom, with z along the outward normal.", "cell_ang": [[11.004, 0.0, 0.0], [-5.502, 9.529, 0.0], [0.0, 0.0, 28.0]], "adsorbate": ["Al 1.62 0.51 1.82", "C 2.43 -0.53 3.27", "H 3.49 -0.30 3.34", "H 2.32 -1.60 3.08", "H 1.97 -0.29 4.23", "C -0.59 -0.16 2.03", "H -0.42 -1.16 2.41", "H -1.67 0.02 1.95", "H -0.29 0.59 2.78", "Cl 1.50 2.68 2.37"], "nearest_atoms_of_the_slab": ["Pd 0.00 0.00 0.00", "Pd -2.73 0.03 -0.20", "Pd 2.85 0.00 -0.20", "Pd 1.43 2.43 -0.11", "Pd -1.33 -2.39 -0.21", "Pd -1.35 2.42 -0.19", "Pd 1.44 -2.36 -0.17", "Pd 2.82 4.80 -0.21", "Pd 0.04 4.80 -0.20", "Pd 4.20 2.40 -0.19", "Pd 4.18 -2.36 -0.18"]}}, "as_the_other_functionals_relaxed_it": {"rev-vdW-DF2": {"lattice_longer_by_percent": 0.6, "bond_from_its_Al_to_Pd_ang": 2.43}}, "orbital_levels_from_the_vacuum_eV": {"about": "An empty level within 1.2 eV of the vacuum is left out.", "r²SCAN+rVV10": {"free_adsorbate": {"highest_filled": -6.88}}}, "notes_on_the_results": {"doubts": ["It counts as whole, but has 1 Al–C bond stretched by over 18%, and so has gone part of the way to a reaction."]}, "runs_below": "They are those on the slab with its adsorbate, and any that ran out of memory. The references' had like inputs, and are left out with their warnings. The first steps were stopped after six on purpose, which the DFT code can call a failure.", "run_times": ["relaxations with a learned potential, and not DFT (74 atoms): 24 s on one shared H100.", "search for poses with the learned potential PET-MAD-S 1.6.0 and D3 (74 atoms): 831 s on 16 vCPUs (Intel Xeon).", "r²SCAN+rVV10 first steps from several poses in the DFT code, 3 runs (74 atoms): 704 to 1,447 s each on 8 vCPUs (AMD EPYC).", "r²SCAN+rVV10 relaxation, 4 runs (74 atoms): 95 to 525 s each on 8 vCPUs (AMD EPYC).", "r²SCAN+rVV10 single point, 2 runs (74 atoms): 437 to 877 s each on 8 vCPUs (AMD EPYC).", "rev-vdW-DF2 relaxation (74 atoms): 236 s on 8 vCPUs (Intel Xeon).", "rev-vdW-DF2 single point (74 atoms): 222 s on 8 vCPUs (AMD EPYC).", "vdW-DF2 relaxation (74 atoms): 515 s on 8 vCPUs (AMD EPYC).", "vdW-DF2 single point (74 atoms): 89 s on 16 vCPUs (AMD EPYC).", "run in the DFT code that needed more memory: 62 s on 8 vCPUs (AMD EPYC)."]}